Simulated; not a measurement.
{"formula": "LiCe2O2S2", "space_group": "C2/m", "property": "band gap", "method": {"name": "HSE06, without phonons or spin–orbit coupling", "program": "dft", "known_error": "We have no test on such magnets, and in our tests on 44 magnetic insulators of 3d metals HSE06 missed the measured gap by 0.7 eV on average."}, "notes": ["The least direct gap is taken within one spin.", "HSE06's band edges were sought on its k-mesh, at points where the ground state's bands lie at or near their edges, and where its own levels pointed to a narrower gap. So a place that symmetry doesn't fix is usually taken from those bands, and is only rough.", "Coordinates of k are in the reciprocal axes of the conventional cell.", "The remaining notes are on the crystal's structure and ground state.", "r²SCAN leaves the 4f electron of trivalent Ce at the Fermi level, which can make an insulator a metal. A partly filled 4f shell has several states in r²SCAN, and a calculation can end in one that is up to 0.1 eV per atom above the lowest.", "r²SCAN can give a metal moments that are too large, or that the real one lacks, and can choose the wrong order."], "caution": "The crystal's structure or ground state is in some doubt; see the notes after the results.", "values": {"band_gap_eV": 0.25, "gap_type": "indirect, but nearly direct", "valence_top_at": "near k = (0.55, 0.45, 0.26)", "conduction_bottom_at": "near k = (0.73, 0.33, −0.4)", "least_direct_gap_eV": 0.28, "least_direct_gap_at": "near k = (0.45, 0.48, −0.26)", "sizes_of_the_largest_moments_within_atomic_spheres_μB": {"Ce": 0.49}}, "structure": {"cell": {"a": 10.843, "b": 3.8, "c": 6.838, "beta": 121.52}, "sites": [["Li", "2a", 0, 0, 0], ["Ce", "4i", 0.192, 0, 0.7365], ["O", "4i", 0.1995, 0, 0.084], ["S", "4i", 0.4332, 0, 0.6641]], "relaxed_in": "r²SCAN", "starting_structure": "a calculated one from the Alexandria database"}, "ground_state": {"method": "r²SCAN", "program": "dft", "energy_above_hull_meV_per_atom": 33, "band_gap_eV": 0.0, "magnetic_order": "ferromagnetic", "kind_of_order_is_decided_in_this_method": false}, "notes_on_the_results": {"notes": ["Both edges belong to the majority spin.", "The remaining notes are on the crystal's structure and ground state.", "The magnetic order is undecided, since the lowest states are too close to rank with confidence."]}, "run_times": {"this_property": ["HSE06 single point with band energies, 5 runs (7 atoms, 135 k-points, spin-polarised): from 6.0 min (bands at 7 k-points) to 13 min (bands at 15 k-points) on 16 vCPUs (Intel Xeon), summing to 43 min.", "PBEsol+U single point, 3 runs (7 atoms, 30 k-points, spin-polarised): 10 to 55 s each on 4 vCPUs (Intel Xeon), summing to 83 s.", "PBEsol+U search for the lowest filling of the orbitals (7 atoms, 30 k-points, spin-polarised, light settings): 87 s on 4 vCPUs (Intel Xeon).", "Together these used 12 vCPU-hours."]}}